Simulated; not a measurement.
{"formula": "SrPt2Au3", "space_group": "P6/mmm", "property": "Bader charges", "method": {"name": "r²SCAN, with Bader's analysis of the density", "program": "our DFT code", "known_error": "In our tests on over 100 crystals, our DFT code's and VASP's mean charges of an element differed by 0.01 e in the median, and by about 0.3 e at most, in perchlorates, where our DFT code's match a calculation with all the electrons."}, "notes": ["A Bader charge is not an oxidation state: in a salt it's usually smaller, and in an alloy it also counts how the atoms share the space.", "Our own script averages the atoms' charges, and gives any maximum of the density on a bond between two like atoms of a non-metal or metalloid to those atoms.", "Electrons between the atoms, as in an electride, count as an atom's unless the density has a maximum there.", "The values leave out spin–orbit coupling."], "values": {"mean_charges_e": {"Sr": 1.49, "Pt": -0.42, "Au": -0.22}, "mean_basin_volumes_Å3": {"Sr": 18.3, "Pt": 20.4, "Au": 20.8}}, "structure": {"cell": {"a": 5.587, "c": 4.489}, "sites": [["Sr", "1a", 0, 0, 0], ["Pt", "2c", "1/3", "2/3", 0], ["Au", "3g", 0.5, 0, 0.5]], "relaxed_in": "r²SCAN", "starting_structure": "a calculated one from the Alexandria database"}, "ground_state": {"method": "r²SCAN", "program": "our DFT code", "energy_above_hull_meV_per_atom": 65, "magnetic_order": "none"}, "run_times": {"this_property": ["Our DFT code, r²SCAN single point with Bader charges (6 atoms, 891 k-points): 14 s on 4 vCPUs (AMD EPYC)."]}}